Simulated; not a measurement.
{"formula": "Mg3RhAl3Si2", "space_group": "P-62m", "property": "orbital make-up of the electronic states", "method": {"name": "r²SCAN, with Löwdin's projections of the states", "program": "our DFT code", "known_error": "In our tests on 61 crystals, our DFT code and VASP agreed within 0.05 eV on a centre and 1 point on a share nine times in ten, but another choice of orbitals often changes a share by 10 to 60% of itself, and typically moves a centre by 0.1 eV, or by 0.3 for an early metal's d and 0.7 for a metal's p."}, "notes": ["Our DFT code projects the states on free atoms' orbitals, made orthogonal by Löwdin's method, and our own script averages over energy, so counts and shares are approximate.", "A shell's centre is the mean energy of the middle 80% of its filled states, over all its element's atoms, and its marks are the means around their 10% and 90% points. Its count includes its share of the bonds, so a formally empty shell has one too.", "Energies are from the Fermi level, and states are counted down to −12 eV, or −17 for Al 3p and Si 3p. A shell may have gaps between its marks, so its centre is a mean and needn't be a level. Weight in a distant band can pull a mark far out, and the centre too.", "Densities of states are of both spins, and are converged to about 5%, except beside narrow peaks and in dips. Those at the Fermi level are averaged over about 0.1 eV, so beside a steep edge they take in its tail.", "The rest of the states lies in shells that aren't named, such as most elements' outer s, or in no orbital, as between the atoms. Most metals' empty p shells aren't projected on, so their neighbours' counts and shares take in part of that weight."], "values": {"filled_shells": {"Rh 4d": {"electrons_per_atom": 8.7, "centre_eV": -2.74, "lower_mark_eV": -4.4, "upper_mark_eV": -1.5}, "Al 3p": {"electrons_per_atom": 2.4, "centre_eV": -3.85, "lower_mark_eV": -8.4, "upper_mark_eV": -0.8}, "Si 3p": {"electrons_per_atom": 3.6, "centre_eV": -2.91, "lower_mark_eV": -6.2, "upper_mark_eV": -0.6}}, "states_at_the_fermi_level_per_eV_per_atom": 0.42, "mean_states_per_eV_per_atom_in_ranges_from_the_fermi_level": {"−1.5 to 0 eV": 0.4, "−0.3 to 0 eV": 0.4, "0 to 0.3 eV": 0.33, "0 to 1.5 eV": 0.21}, "shares_at_the_fermi_level_percent": {"Si 3p": 36, "Al 3p": 33, "Rh 4d": 6, "the rest": 25}, "states_at_the_fermi_level_per_eV_per_atom_of_its_element": {"Rh 4d": 0.24, "Al 3p": 0.41, "Si 3p": 0.69}}, "structure": {"cell": {"a": 6.664, "c": 3.961}, "sites": [["Mg", "3f", 0.4055, 0, 0], ["Rh", "1a", 0, 0, 0], ["Al", "3g", 0.7547, 0, 0.5], ["Si", "2d", "1/3", "2/3", 0.5]], "relaxed_in": "r²SCAN", "starting_structure": "a calculated one from the Alexandria database"}, "ground_state": {"method": "r²SCAN", "program": "our DFT code", "energy_above_hull_meV_per_atom": 60, "magnetic_order": "none"}, "notes_on_the_results": {"notes": ["Within 1.5 eV of the Fermi level the density of states, per eV and atom and averaged over about 0.1 eV, is highest (0.60) at −1.45 eV. Within 1.5 eV of the Fermi level it is lowest (0.10) at +0.75 eV."]}, "run_times": {"this_property": ["Our DFT code, r²SCAN single point with density of states (9 atoms, 324 k-points, 2,448-point k-mesh for the density of states): 14 s on 16 vCPUs (AMD EPYC)."]}}